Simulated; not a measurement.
{"formula": "Ba2Sr2CaTi5O15", "space_group": "Pm", "property": "infrared spectrum", "method": {"name": "r²SCAN, from the harmonic vibrations at Γ and the Born charges", "program": "dft", "known_error": "In our tests of r²SCAN on 200 measured infrared and Raman lines of 41 crystals, half of the frequencies were within 1.6% and nine in ten within 7%, soft ones worst, but no intensity was compared with a measurement."}, "notes": ["By symmetry, the optical modes are 48A′ + 24A″, seen in both Raman and infrared spectra.", "Only a few kinds of bond are examined in naming a mode's motion, so it may also stretch others.", "The lines are at their harmonic, transverse frequencies. Stability away from Γ wasn't calculated. Intensities are areas, averaged over directions and for a mole of the formula as it's written. A relative one has the largest as 100. Brackets give the direction of the field that is absorbed. Only the main shares of the kinetic energy are given.", "The remaining notes are on the crystal's structure and ground state.", "The gap in r²SCAN is typically 20 to 30% too narrow, by our tests."], "caution": "Some of these results are doubtful; see the notes after them.", "values": {"infrared_active_lines": 72, "strongest_line_cm-1": 75, "its_intensity_km_per_mol": 11920, "total_intensity_km_per_mol": 45876, "highest_polar_longitudinal_frequency_cm-1": 825, "lines": [{"frequency_cm-1": 44, "symmetry": "A″ (∥ b)", "relative_intensity": 90, "raman_active": true, "kinetic_energy": "O 47%, Ti 32%, Ca 17%", "motion": "stretches Ti–O"}, {"frequency_cm-1": 75, "symmetry": "A′ (⊥ b)", "relative_intensity": 100, "raman_active": true, "kinetic_energy": "O 57%, Ti 25%", "motion": "stretches Ti–O"}, {"frequency_cm-1": 85, "symmetry": "A″ (∥ b)", "relative_intensity": 0, "raman_active": true, "kinetic_energy": "Ti 66%", "motion": "stretches Ti–O"}, {"frequency_cm-1": 91, "symmetry": "A′ (⊥ b)", "relative_intensity": 2, "raman_active": true, "kinetic_energy": "Ba 54%, O 16%, Ca 15%"}, {"frequency_cm-1": 96, "symmetry": "A″ (∥ b)", "relative_intensity": 0, "raman_active": true, "kinetic_energy": "Ti 37%, Sr 34%, Ca 24%"}, {"frequency_cm-1": 99, "symmetry": "A′ (⊥ b)", "relative_intensity": 3, "raman_active": true, "kinetic_energy": "Sr 56%, Ba 31%"}, {"frequency_cm-1": 104, "symmetry": "A″ (∥ b)", "relative_intensity": 0, "raman_active": true, "kinetic_energy": "Ba 48%, Ti 29%, Sr 22%"}, {"frequency_cm-1": 106, "symmetry": "A′ (⊥ b)", "relative_intensity": 0, "raman_active": true, "kinetic_energy": "Sr 68%"}, {"frequency_cm-1": 106, "symmetry": "A″ (∥ b)", "relative_intensity": 18, "raman_active": true, "kinetic_energy": "Sr 38%, Ti 30%, Ca 16%"}, {"frequency_cm-1": 110, "symmetry": "A′ (⊥ b)", "relative_intensity": 1, "raman_active": true, "kinetic_energy": "Sr 46%, Ba 29%"}, {"frequency_cm-1": 118, "symmetry": "A″ (∥ b)", "relative_intensity": 0, "raman_active": true, "kinetic_energy": "Ti 49%, Ba 23%"}, {"frequency_cm-1": 120, "symmetry": "A″ (∥ b)", "relative_intensity": 6, "raman_active": true, "kinetic_energy": "Ba 36%, Ti 31%, Sr 25%"}, {"frequency_cm-1": 122, "symmetry": "A′ (⊥ b)", "relative_intensity": 6, "raman_active": true, "kinetic_energy": "Sr 46%, Ba 25%"}, {"frequency_cm-1": 127, "symmetry": "A′ (⊥ b)", "relative_intensity": 0, "raman_active": true, "kinetic_energy": "Ba 47%, Ca 18%"}, {"frequency_cm-1": 132, "symmetry": "A′ (⊥ b)", "relative_intensity": 0, "raman_active": true, "kinetic_energy": "Ba 37%, Sr 37%"}, {"frequency_cm-1": 136, "symmetry": "A″ (∥ b)", "relative_intensity": 5, "raman_active": true, "kinetic_energy": "Ti 63%", "motion": "stretches Ti–O"}, {"frequency_cm-1": 140, "symmetry": "A″ (∥ b)", "relative_intensity": 0, "raman_active": true, "kinetic_energy": "Ti 80%"}, {"frequency_cm-1": 147, "symmetry": "A′ (⊥ b)", "relative_intensity": 2, "raman_active": true, "kinetic_energy": "Ca 48%, Ba 17%"}, {"frequency_cm-1": 154, "symmetry": "A′ (⊥ b)", "relative_intensity": 13, "raman_active": true, "kinetic_energy": "O 37%, Ba 25%, Ca 21%"}, {"frequency_cm-1": 161, "symmetry": "A′ (⊥ b)", "relative_intensity": 4, "raman_active": true, "kinetic_energy": "Ti 36%, Sr 30%, O 18%"}, {"frequency_cm-1": 168, "symmetry": "A″ (∥ b)", "relative_intensity": 1, "raman_active": true, "kinetic_energy": "Ti 49%, Ba 23%"}, {"frequency_cm-1": 170, "symmetry": "A′ (⊥ b)", "relative_intensity": 0, "raman_active": true, "kinetic_energy": "O 68%"}, {"frequency_cm-1": 192, "symmetry": "A′ (⊥ b)", "relative_intensity": 1, "raman_active": true, "kinetic_energy": "O 58%, Ti 23%, Ba 17%"}, {"frequency_cm-1": 196, "symmetry": "A′ (⊥ b)", "relative_intensity": 0, "raman_active": true, "kinetic_energy": "O 73%, Ti 19%"}, {"frequency_cm-1": 202, "symmetry": "A′ (⊥ b)", "relative_intensity": 0, "raman_active": true, "kinetic_energy": "O 57%, Ti 34%"}, {"frequency_cm-1": 214, "symmetry": "A″ (∥ b)", "relative_intensity": 0, "raman_active": true, "kinetic_energy": "O 94%"}, {"frequency_cm-1": 222, "symmetry": "A′ (⊥ b)", "relative_intensity": 0, "raman_active": true, "kinetic_energy": "O 54%, Ti 38%"}, {"frequency_cm-1": 225, "symmetry": "A″ (∥ b)", "relative_intensity": 0, "raman_active": true, "kinetic_energy": "O 97%"}, {"frequency_cm-1": 226, "symmetry": "A′ (⊥ b)", "relative_intensity": 1, "raman_active": true, "kinetic_energy": "O 65%, Ti 26%"}, {"frequency_cm-1": 230, "symmetry": "A′ (⊥ b)", "relative_intensity": 0, "raman_active": true, "kinetic_energy": "O 74%, Ti 22%"}, {"frequency_cm-1": 245, "symmetry": "A′ (⊥ b)", "relative_intensity": 0, "raman_active": true, "kinetic_energy": "O 61%, Ti 36%"}, {"frequency_cm-1": 249, "symmetry": "A″ (∥ b)", "relative_intensity": 0, "raman_active": true, "kinetic_energy": "O 97%"}, {"frequency_cm-1": 257, "symmetry": "A′ (⊥ b)", "relative_intensity": 0, "raman_active": true, "kinetic_energy": "O 89%"}, {"frequency_cm-1": 262, "symmetry": "A″ (∥ b)", "relative_intensity": 0, "raman_active": true, "kinetic_energy": "O 99%"}, {"frequency_cm-1": 264, "symmetry": "A′ (⊥ b)", "relative_intensity": 0, "raman_active": true, "kinetic_energy": "O 71%, Ti 25%"}, {"frequency_cm-1": 272, "symmetry": "A′ (⊥ b)", "relative_intensity": 0, "raman_active": true, "kinetic_energy": "O 90%"}, {"frequency_cm-1": 272, "symmetry": "A″ (∥ b)", "relative_intensity": 0, "raman_active": true, "kinetic_energy": "O 99%"}, {"frequency_cm-1": 280, "symmetry": "A′ (⊥ b)", "relative_intensity": 0, "raman_active": true, "kinetic_energy": "O 95%"}, {"frequency_cm-1": 289, "symmetry": "A′ (⊥ b)", "relative_intensity": 0, "raman_active": true, "kinetic_energy": "O 73%, Ti 27%"}, {"frequency_cm-1": 294, "symmetry": "A′ (⊥ b)", "relative_intensity": 0, "raman_active": true, "kinetic_energy": "O 78%, Ti 21%"}, {"frequency_cm-1": 316, "symmetry": "A′ (⊥ b)", "relative_intensity": 56, "raman_active": true, "kinetic_energy": "Ti 55%, O 43%"}, {"frequency_cm-1": 318, "symmetry": "A″ (∥ b)", "relative_intensity": 0, "raman_active": true, "kinetic_energy": "O 100%"}, {"frequency_cm-1": 324, "symmetry": "A″ (∥ b)", "relative_intensity": 0, "raman_active": true, "kinetic_energy": "O 100%"}, {"frequency_cm-1": 326, "symmetry": "A′ (⊥ b)", "relative_intensity": 2, "raman_active": true, "kinetic_energy": "O 56%, Ti 38%", "motion": "stretches Ti–O"}, {"frequency_cm-1": 332, "symmetry": "A′ (⊥ b)", "relative_intensity": 0, "raman_active": true, "kinetic_energy": "O 54%, Ti 41%"}, {"frequency_cm-1": 333, "symmetry": "A″ (∥ b)", "relative_intensity": 0, "raman_active": true, "kinetic_energy": "O 99%"}, {"frequency_cm-1": 339, "symmetry": "A″ (∥ b)", "relative_intensity": 0, "raman_active": true, "kinetic_energy": "O 100%"}, {"frequency_cm-1": 348, "symmetry": "A′ (⊥ b)", "relative_intensity": 0, "raman_active": true, "kinetic_energy": "O 63%, Ti 33%"}, {"frequency_cm-1": 356, "symmetry": "A′ (⊥ b)", "relative_intensity": 0, "raman_active": true, "kinetic_energy": "O 66%, Ti 30%"}, {"frequency_cm-1": 364, "symmetry": "A′ (⊥ b)", "relative_intensity": 0, "raman_active": true, "kinetic_energy": "O 84%, Ti 16%"}, {"frequency_cm-1": 371, "symmetry": "A′ (⊥ b)", "relative_intensity": 0, "raman_active": true, "kinetic_energy": "O 79%, Ti 19%"}, {"frequency_cm-1": 382, "symmetry": "A′ (⊥ b)", "relative_intensity": 0, "raman_active": true, "kinetic_energy": "O 81%, Ti 17%"}, {"frequency_cm-1": 384, "symmetry": "A′ (⊥ b)", "relative_intensity": 0, "raman_active": true, "kinetic_energy": "O 81%, Ti 18%"}, {"frequency_cm-1": 457, "symmetry": "A′ (⊥ b)", "relative_intensity": 0, "raman_active": true, "kinetic_energy": "O 87%"}, {"frequency_cm-1": 462, "symmetry": "A″ (∥ b)", "relative_intensity": 0, "raman_active": true, "kinetic_energy": "O 99%", "motion": "stretches Ti–O"}, {"frequency_cm-1": 464, "symmetry": "A′ (⊥ b)", "relative_intensity": 0, "raman_active": true, "kinetic_energy": "O 88%"}, {"frequency_cm-1": 466, "symmetry": "A″ (∥ b)", "relative_intensity": 0, "raman_active": true, "kinetic_energy": "O 99%", "motion": "stretches Ti–O"}, {"frequency_cm-1": 482, "symmetry": "A″ (∥ b)", "relative_intensity": 0, "raman_active": true, "kinetic_energy": "O 100%", "motion": "stretches Ti–O"}, {"frequency_cm-1": 485, "symmetry": "A″ (∥ b)", "relative_intensity": 1, "raman_active": true, "kinetic_energy": "O 100%", "motion": "stretches Ti–O"}, {"frequency_cm-1": 498, "symmetry": "A′ (⊥ b)", "relative_intensity": 8, "raman_active": true, "kinetic_energy": "O 92%", "motion": "stretches Ti–O"}, {"frequency_cm-1": 514, "symmetry": "A′ (⊥ b)", "relative_intensity": 0, "raman_active": true, "kinetic_energy": "O 58%, Ti 42%"}, {"frequency_cm-1": 519, "symmetry": "A′ (⊥ b)", "relative_intensity": 0, "raman_active": true, "kinetic_energy": "O 57%, Ti 41%"}, {"frequency_cm-1": 519, "symmetry": "A″ (∥ b)", "relative_intensity": 15, "raman_active": true, "kinetic_energy": "O 99%", "motion": "stretches Ti–O"}, {"frequency_cm-1": 546, "symmetry": "A′ (⊥ b)", "relative_intensity": 3, "raman_active": true, "kinetic_energy": "O 78%, Ti 21%", "motion": "stretches Ti–O"}, {"frequency_cm-1": 559, "symmetry": "A′ (⊥ b)", "relative_intensity": 13, "raman_active": true, "kinetic_energy": "O 91%", "motion": "stretches Ti–O"}, {"frequency_cm-1": 567, "symmetry": "A′ (⊥ b)", "relative_intensity": 10, "raman_active": true, "kinetic_energy": "O 88%", "motion": "stretches Ti–O"}, {"frequency_cm-1": 577, "symmetry": "A′ (⊥ b)", "relative_intensity": 5, "raman_active": true, "kinetic_energy": "O 82%, Ti 18%", "motion": "stretches Ti–O"}, {"frequency_cm-1": 588, "symmetry": "A′ (⊥ b)", "relative_intensity": 5, "raman_active": true, "kinetic_energy": "O 85%", "motion": "stretches Ti–O"}, {"frequency_cm-1": 754, "symmetry": "A′ (⊥ b)", "relative_intensity": 2, "raman_active": true, "kinetic_energy": "O 91%", "motion": "stretches Ti–O"}, {"frequency_cm-1": 769, "symmetry": "A′ (⊥ b)", "relative_intensity": 0, "raman_active": true, "kinetic_energy": "O 92%", "motion": "stretches Ti–O"}, {"frequency_cm-1": 793, "symmetry": "A′ (⊥ b)", "relative_intensity": 0, "raman_active": true, "kinetic_energy": "O 87%", "motion": "stretches Ti–O"}, {"frequency_cm-1": 813, "symmetry": "A′ (⊥ b)", "relative_intensity": 0, "raman_active": true, "kinetic_energy": "O 89%", "motion": "stretches Ti–O"}]}, "structure": {"cell": {"a": 8.803, "b": 3.916, "c": 8.921, "beta": 88.94}, "sites": [["Ba", "1a", 0, 0, 0], ["Ba", "1a", 0.2025, 0, 0.3991], ["Sr", "1a", 0.3994, 0, 0.7926], ["Sr", "1a", 0.599, 0, 0.19], ["Ca", "1a", 0.7883, 0, 0.5757], ["Ti", "1b", 0.0929, 0.5, 0.6942], ["Ti", "1b", 0.3037, 0.5, 0.089], ["Ti", "1b", 0.5015, 0.5, 0.4948], ["Ti", "1b", 0.6967, 0.5, 0.8871], ["Ti", "1b", 0.8947, 0.5, 0.2972], ["O", "1a", 0.1094, 0, 0.7061], ["O", "1a", 0.3115, 0, 0.1036], ["O", "1a", 0.517, 0, 0.5089], ["O", "1a", 0.7003, 0, 0.9046], ["O", "1a", 0.8968, 0, 0.3156], ["O", "1b", 0.1037, 0.5, 0.2057], ["O", "1b", 0.212, 0.5, 0.9056], ["O", "1b", 0.3102, 0.5, 0.6056], ["O", "1b", 0.419, 0.5, 0.3048], ["O", "1b", 0.5052, 0.5, 1.0025], ["O", "1b", 0.6074, 0.5, 0.7058], ["O", "1b", 0.7124, 0.5, 0.4205], ["O", "1b", 0.7968, 0.5, 0.1163], ["O", "1b", 0.9047, 0.5, 0.8061], ["O", "1b", 1.0014, 0.5, 0.5123]], "relaxed_in": "r²SCAN", "starting_structure": "a calculated one from the Materials Project"}, "ground_state": {"method": "r²SCAN", "program": "dft", "energy_above_hull_meV_per_atom": 17, "magnetic_order": "none"}, "notes_on_the_results": {"notes": ["The second strongest line, at 44 cm⁻¹, is 90% as strong as the strongest, so a small error could make them change places.", "The Born charges, as means over directions and each element's atoms, are 2.74 for Ba, 2.55 for Sr, 2.52 for Ca, 6.46 for Ti and −3.03 for O. A line's dipole needn't follow from the mean Born charges, since their principal values run from −5.69 to −1.78 for O.", "The polar mode at 44 cm⁻¹ is so soft that a small error in the forces would move it far."]}, "run_times": {"this_property": ["r²SCAN DFPT Γ-point phonons, permittivity and Born charges with their ground state (25 atoms, 63 k-points, further k-points of its own for the field's response): 2.6 min on 16 vCPUs (Intel Xeon).", "r²SCAN DFPT Γ-point phonons with their ground state (25 atoms, 192 k-points): 5.3 min on 16 vCPUs (Intel Xeon).", "Together these used 2.1 vCPU-hours."]}}